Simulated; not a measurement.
{"formula": "AmBO3", "space_group": "Pnma", "property": "electric field gradients and quadrupole couplings", "method": {"name": "r²SCAN", "program": "dft", "known_error": "In our tests on 74 crystals, none a known magnet or with a U, 83 quadrupole couplings lay typically 10% from the measured ones, but small ones can be far off, and in four salts with nearly degenerate d orbitals Fe's Mössbauer splittings were mostly 1.6 to 3 times too large."}, "notes": ["The gradients are for atoms at rest. Vzz is the tensor's principal value of largest size. A coupling is the size of eQVzz/h, for the isotope's tabulated quadrupole moment Q (Stone, IAEA, INDC(NDS)-0833, 2021). A site's number counts its element's sites in the structure's order.", "Spin–orbit coupling is left out, which can move the gradients at and beside Am. In our tests it moved some heavy elements' by next to nothing, and Bi's in Bi₂Se₃ by over half.", "The gradients are those of the magnetic state, whose order, uneven filling of the orbitals or slight distortion can give a site a gradient or an asymmetry that the structure's symmetry forbids. Where it makes a site's atoms differ, the largest is given. An NQR line leaves out the hyperfine field of that order, which would split it.", "The remaining notes are on the crystal's structure and ground state.", "Nearly all the compounds of Am from which the hull is built are copies of like elements' compounds, so a missing competing phase is likelier than usual.", "A partly filled 5f shell has several states in r²SCAN, and a calculation can end in one that is up to 0.1 eV per atom above the lowest, with another gap and another ranking of the magnetic orders. In our tests against measurement, r²SCAN bound trivalent americium too weakly, by about 0.8 eV for each Am atom, and tetravalent by 0.4. So it can make americium divalent where it really isn't.", "The ground state's moments on americium are the spins alone, without the orbital moments that spin–orbit coupling brings. In trivalent americium, the usual kind, the orbital moment cancels the spin, so americium may really have no moment.", "r²SCAN puts the filled 5f levels of americium too high and the empty ones too low, so the real gap may be much wider than r²SCAN's, as it was by 1.5 to 2 eV in our tests of three dioxides.", "The ground state's two gaps alone don't show whether spin–orbit coupling has inverted the bands.", "With spin–orbit coupling a gap in r²SCAN is usually too narrow, unless the bands are inverted, so it needn't be nearer the real one than the gap without.", "r²SCAN can choose the wrong magnetic order, or give one to a crystal that really has none."], "caution": "Some of these results are doubtful; see the notes after them.", "values": {"sites": {"Am": {"Vzz_1e21_V_per_m2": null}, "B": {"Vzz_1e21_V_per_m2": 2.72, "asymmetry": 0.11, "Vzz_axis": "along a", "isotope": "11B", "quadrupole_coupling_size_MHz": 2.67, "highest_NQR_line_MHz": 1.34}, "O1": {"Vzz_1e21_V_per_m2": -3.97, "asymmetry": 0.66, "isotope": "17O", "quadrupole_coupling_size_MHz": 2.46, "highest_NQR_line_MHz": 0.688}, "O2": {"Vzz_1e21_V_per_m2": 3.04, "asymmetry": 1.0, "isotope": "17O", "quadrupole_coupling_size_MHz": 1.88, "highest_NQR_line_MHz": 0.497}}}, "structure": {"cell": {"a": 5.759, "b": 5.053, "c": 7.987}, "sites": [["Am", "4c", 0.2408, 0.25, 0.0861], ["B", "4c", 0.087, 0.25, 0.7369], ["O", "4c", 0.0997, 0.25, 0.5674], ["O", "8d", 0.0935, 0.0164, 0.825]], "relaxed_in": "r²SCAN", "starting_structure": "a guess, made by putting other elements into another crystal's structure, with its cell estimated from like compounds, by learned potentials and a fit to DFT's volumes"}, "ground_state": {"method": "r²SCAN", "program": "dft", "energy_above_hull_meV_per_atom": 22, "magnetic_order": "antiferromagnetic"}, "notes_on_the_results": {"notes": ["In 10²¹ V/m², Vzz comes out as −25.6 (asymmetry 0.34) at Am. That isn't given as a value, since the f shell may be partly filled, and this calculation can't be relied on for which of its orbitals are filled.", "Among the atoms of B, Vzz lies along 2 different directions.", "By Löwdin's projections, B's p orbital along the axis of Vzz holds 0.54 electrons, and the two across it 0.66 each on average. These counts move charge from anions to cations, so they compare only between sites with like neighbours, and to about 0.03 electron. In our tests an imbalance of under 0.2 electron followed the gradient poorly.", "Where the asymmetry is near 1, Vzz's sign and axis say little.", "The remaining notes are on the crystal's structure and ground state.", "The crystal lies 22 meV per atom above another structure of this formula, one built by analogy with a form of YBO₃, in space group Cmcm."]}, "run_times": {"this_property": ["r²SCAN single point with electric field gradients (20 atoms, 180 k-points, spin-polarised): 74 s on 16 vCPUs (Intel Xeon).", "r²SCAN single point (20 atoms, 180 k-points, spin-polarised): 65 s on 16 vCPUs (Intel Xeon).", "Together these used 37 vCPU-minutes."]}}